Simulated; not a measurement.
{"formula": "Cs4NpBr7", "space_group": "C2/m", "property": "Bader charges", "method": {"name": "r²SCAN+U (U = 1 eV on Np), with Bader's analysis of the density", "program": "our DFT code", "known_error": "In our tests on over 100 crystals, our DFT code's and VASP's mean charges of an element differed by 0.01 e in the median, and by about 0.3 e at most, in perchlorates, where our DFT code's match a calculation with all the electrons."}, "notes": ["Sites are numbered by element in the order of the structure's list, and are given only where an element's atoms differ by 0.05 e or more.", "A Bader charge is not an oxidation state: in a salt it's usually smaller, and in an alloy it also counts how the atoms share the space.", "Our own script averages the atoms' charges, and gives any maximum of the density on a bond between two like atoms of a non-metal or metalloid to those atoms.", "The values leave out spin–orbit coupling.", "The remaining notes are on the crystal's structure and ground state.", "The ground state's moments on neptunium are the spins alone, without the orbital moments that spin–orbit coupling brings. The real moments on neptunium, and their order, may be quite different, or they may vanish.", "With spin–orbit coupling a gap in r²SCAN+U is usually too narrow, so it needn't be nearer the real one than the gap without.", "r²SCAN+U can choose the wrong magnetic order, or give one to a crystal that really has none."], "caution": "The crystal's structure or ground state is in some doubt; see the notes after the results.", "structure": {"cell": {"a": 18.189, "b": 5.923, "c": 12.339, "beta": 124.29}, "sites": [["Cs", "4i", 0.2685, 0, 0.6564], ["Cs", "4i", 0.4245, 0, 0.2363], ["Np", "2a", 0, 0, 0], ["Br", "2b", 0, 0.5, 0], ["Br", "4i", 0.0766, 0, 0.2757], ["Br", "4i", 0.17, 0, 0.034], ["Br", "4i", 0.3612, 0, 0.459]], "relaxed_in": "r²SCAN+U (U = 1 eV on Np)", "starting_structure": "a calculated one from the Alexandria database"}, "values": {"mean_charges_e": {"Cs": 0.86, "Np": 1.97, "Br": -0.77}, "charges_of_unlike_sites_e": {"Br1": -0.74, "Br2": -0.74, "Br3": -0.76, "Br4": -0.84}, "mean_basin_volumes_Å3": {"Cs": 40.6, "Np": 21.9, "Br": 44.4}}, "ground_state": {"method": "r²SCAN+U", "program": "our DFT code", "energy_above_hull_meV_per_atom": 51, "magnetic_order": "ferromagnetic", "kind_of_order_is_decided_in_this_method": false}, "notes_on_the_results": {"notes": ["The basins leave out 10% of the cell, where the density is under 0.001 electrons per bohr³.", "The remaining notes are on the crystal's structure and ground state.", "The magnetic order is undecided, since the lowest states are too close to rank with confidence."]}, "run_times": {"this_property": ["Our DFT code, r²SCAN+U single point with Bader charges (12 atoms, 80 k-points, spin-polarised): 40 s on 16 vCPUs (Intel Xeon)."]}}